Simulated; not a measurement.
{"formula": "In3AlN4", "space_group": "Cm", "property": "point defect", "of": {"defect": "O on N's site", "site": ["N", "2a", 0.4326, 0, 0.0973]}, "method": {"name": "HSE06 supercell at one k-point, with the atoms held where r²SCAN left them after a search in PBEsol, and corrected for its size", "program": "VASP 6.6.1, with our DFT code for the band gap and the permittivities, and pydefect 0.10.1 for the correction", "known_error": "Twenty donors' levels were 0.13 eV from measured ones on average, but the eight deeper than 0.1 eV were 0.3 off and the worst 1.2."}, "notes": ["A DX centre isn't ruled out, since the search has missed that deep state of charge −1 in other such donors. Only the nearest neighbours are listed, so longer bonds may be left out.", "A shallow level's depth isn't the hybrid's own, since the model takes its mass and permittivity from the study in r²SCAN."], "caution": "Some of these results are doubtful; see the notes after them.", "values": {"host_band_gap_eV": 1.41, "stable_charges": [1, 0], "transition_levels": [{"charges": "+1/0", "above_valence_band_eV": 1.4, "below_conduction_band_eV": 0.01, "kind": "shallow donor"}]}, "structure": {"cell": {"a": 12.596, "b": 3.421, "c": 5.952, "beta": 117.86}, "sites": [["In", "2a", 0, 0, 0], ["In", "2a", 0.2424, 0, 0.9055], ["In", "2a", 0.4867, 0, 0.4897], ["Al", "2a", 0.7442, 0, 0.4169], ["N", "2a", 0.1964, 0, 0.2227], ["N", "2a", 0.4326, 0, 0.0973], ["N", "2a", 0.6818, 0, 0.6555], ["N", "2a", 0.9157, 0, 0.5901]], "relaxed_in": "r²SCAN", "starting_structure": "an ordered model of a disordered alloy, made by putting other elements into a structure from the Materials Project or the Crystallography Open Database and relaxing it with the learned potential PET-OMat"}, "ground_state": {"method": "r²SCAN", "program": "our DFT code", "energy_above_hull_meV_per_atom": 69, "magnetic_order": "none"}, "notes_on_the_results": {"notes": ["Charges from +1 to −1 were calculated, in a supercell of 72 atoms whose images lie 10.3 Å apart. There, at one mean-value k-point, away from Γ, VASP relaxed ten defect structures with PBEsol, and then, with r²SCAN, the best at each charge that the defect held. A relaxation stops, often at its first step in the second functional, once it is predicted to gain under 4 meV more in the first or 8 meV in the second, and that gain is counted. One that runs out of steps may have up to 50 meV left. The size correction (after Kumagai and Oba) uses a static permittivity of 11.2 to 12.2 by axis. Of three sites it is on the one that is lowest at a charge of +1, by 0.12 and 0.45 eV in PBEsol. Its other charges were started only there, and on another site its levels may differ. Of the four sites that N has, only three were calculated.", "VASP then ran HSE06 on two of the defect's structures and on the perfect cell, with the atoms held. Those are the states that were stable in r²SCAN or might become so, and the hybrid hasn't tested any other charge. The valence-band top is the perfect cell's highest level, moved by r²SCAN's step from its k-point to the true top, and the gap of 1.4 eV is HSE06's by our DFT code.", "As the Fermi level rises through the gap, the defect's charge goes from +1 to 0. (+1/0) is shallow: no deeper state of its electron was found, and a hydrogen-like model with a calculated band mass of 0.13 free-electron masses binds it by roughly 0.013 eV. No negative state was found to be stable in the gap.", "Counting from the valence-band top, the study from r²SCAN's energies, in the same gap, has (+1/0) shallow, about 0.013 eV from the conduction-band bottom by a hydrogen-like model.", "At a charge of +1, it has 4 In at 2.16 Å, where N had 4 In at 2.11 Å.", "In HSE06 some of the charge is in a band at a charge of 0, so that state is left out.", "These further numbers aren't settled. A state at a charge of 0 isn't counted, since some of the charge is in a band. If it is counted, then by HSE06's own states, at +1 and 0, (+1/0) lies 0.69 eV inside the conduction band. The energy of so spread an electron depends on the cell. At its one k-point, the perfect crystal's lowest empty level lies 1.07 eV above the conduction-band bottom, and the electron gains up to 0.13 eV by exchange with itself.", "The remaining notes are on the crystal's structure and ground state.", "At its size, the gap in r²SCAN is typically 20 to 40% too narrow, by our tests, and can be under half the real one."]}, "run_times": {"this_property": ["Our DFT code, r²SCAN single point (8 atoms, 80 k-points): 5 s on 4 vCPUs (AMD EPYC).", "Our DFT code, HSE06 single point (8 atoms, 135 k-points): 39 s on 16 vCPUs (AMD EPYC).", "Our DFT code, r²SCAN single point with band energies (8 atoms, 225 k-points, bands at 4 k-points): 9 s on 4 vCPUs (AMD EPYC).", "Our DFT code, r²SCAN DFPT Γ-point phonons, permittivity and Born charges with their ground state (8 atoms, 384 k-points, 384-point k-mesh for the density and further k-points of its own for the field's response): 61 s on 16 vCPUs (AMD EPYC).", "pydefect, finite-size charge corrections, 10 runs: 2 to 3 s each on 4 vCPUs (Intel Xeon), summing to 22 s.", "Its runs, timed or not, include those on the perfect crystal, and the semilocal search for the defect's structures."]}}